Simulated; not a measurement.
{"formula": "YWN3", "space_group": "C2/c", "property": "phonon spectrum", "method": {"name": "harmonic phonons by finite displacements in r²SCAN", "program": "The DFT code for the forces and phonopy 4.13 for the interpolation, with our own scripts for the force constants and sums", "known_error": "In our tests of r²SCAN on insulators without moments, the highest optical frequency at Γ, without any longitudinal shift, was typically 1.3% from the measured one (91 crystals) and the entropy at 298 K 1.2% (62), with nine in ten within about 6 and 4%, but one soft polar mode was 30% too low."}, "notes": ["The force constants are from frozen waves at 6 distinct wavevectors, on a superlattice that is at least 12 Å across.", "The LO–TO splitting is from Born charges and ε∞ found by perturbation theory with r²SCAN.", "The sums over the modes are given whether or not the crystal survives to each temperature, and leave out anharmonicity and thermal expansion.", "An instability between the calculated wavevectors could be missed, as could a weak one to a uniform strain.", "The Debye temperature is that of a Debye spectrum with the same mean frequency, and can lie far from the usual one, which rests on the sound waves.", "The dispersion's lines are in the reciprocal axes of the conventional cell, and run from Γ up to the wave that doubles the primitive cell. A point with * is interpolated, which is least sure for the lowest branches, and can make a real mode imaginary. At ζ = 0 the longitudinal modes have their shift for that direction.", "Wavevectors q are in the reciprocal axes of the conventional cell.", "The values leave out spin–orbit coupling.", "The remaining notes are on the crystal's structure and ground state.", "The gap in r²SCAN is typically 20 to 30% too narrow, by our tests."], "caution": "The crystal's structure or ground state is in some doubt; see the notes after the results.", "values": {"has_imaginary_modes": false, "highest_frequency_cm-1": 1053, "optical_frequencies_at_gamma_cm-1": [68, 78, 84, 89, 109, 120, 122, 125, 140, 147, 164, 168, 169, 180, 186, 187, 194, 202, 211, 213, 227, 233, 234, 276, 280, 283, 309, 330, 348, 373, 392, 399, 405, 409, 423, 424, 435, 441, 447, 459, 467, 474, 493, 523, 542, 751, 761, 782, 787, 793, 796, 874, 908, 990, 994, 1046, 1048], "frequencies_at_zone_boundary_cm-1": {"q = (1, 0, 0)": [37, 68, 72, 72, 84, 98, 106, 121, 133, 140, 148, 148, 156, 156, 156, 163, 163, 172, 196, 197, 206, 206, 217, 219, 230, 249, 274, 297, 298, 327, 347, 353, 367, 379, 390, 405, 413, 418, 423, 424, 434, 446, 477, 479, 483, 495, 509, 532, 753, 783, 785, 793, 809, 864, 912, 919, 970, 1015, 1048, 1053], "q = (1/2, 1/2, 0)": [42, 55, 57, 62, 92, 98, 99, 103, 118, 119, 137, 143, 145, 153, 167, 167, 185, 191, 196, 199, 205, 213, 219, 220, 236, 239, 277, 282, 294, 301, 335, 355, 383, 390, 399, 400, 411, 412, 423, 430, 448, 450, 468, 472, 482, 498, 520, 531, 759, 773, 784, 792, 818, 829, 879, 958, 987, 998, 1048, 1051], "q = (0, 0, 1/2)": [57, 57, 69, 69, 91, 91, 99, 99, 133, 133, 140, 140, 151, 151, 167, 167, 182, 182, 194, 194, 205, 205, 220, 220, 255, 255, 273, 273, 292, 292, 330, 330, 387, 387, 393, 393, 408, 408, 428, 428, 460, 460, 469, 469, 484, 484, 527, 527, 760, 760, 788, 788, 859, 859, 897, 897, 1023, 1023, 1028, 1028], "q = (1/2, 1/2, 1/2)": [63, 65, 86, 96, 99, 103, 104, 123, 125, 128, 133, 142, 147, 155, 161, 169, 173, 179, 187, 192, 207, 210, 220, 228, 252, 261, 268, 285, 308, 309, 326, 328, 375, 387, 395, 398, 403, 415, 420, 426, 444, 457, 471, 474, 476, 482, 524, 528, 758, 762, 787, 792, 854, 868, 892, 899, 1022, 1023, 1031, 1033], "q = (1, 0, 1/2)": [87, 87, 99, 99, 110, 110, 112, 112, 125, 125, 149, 149, 150, 150, 162, 162, 167, 167, 188, 188, 210, 210, 225, 225, 267, 267, 278, 278, 306, 306, 330, 330, 382, 382, 390, 390, 416, 416, 434, 434, 447, 447, 461, 461, 470, 470, 526, 526, 763, 763, 791, 791, 863, 863, 900, 900, 1022, 1022, 1033, 1033]}, "dispersion_cm-1": {"(ζ, 0, 0)": {"ζ = 0": [0, 0, 0, 68, 78, 84, 90, 109, 120, 122, 126, 140, 147, 164, 168, 169, 180, 187, 194, 194, 202, 211, 218, 227, 234, 250, 276, 283, 304, 309, 330, 348, 375, 392, 399, 405, 409, 423, 424, 437, 441, 447, 459, 473, 479, 493, 523, 542, 761, 782, 787, 793, 796, 874, 908, 908, 993, 994, 1046, 1048], "ζ = 1/2*": [38, 45, 57, 77, 89, 94, 97, 99, 106, 138, 141, 143, 143, 160, 162, 166, 174, 186, 192, 195, 206, 213, 218, 226, 235, 243, 279, 287, 300, 308, 340, 347, 371, 386, 400, 407, 414, 414, 428, 435, 439, 439, 468, 479, 482, 491, 518, 538, 758, 782, 789, 790, 803, 871, 908, 910, 981, 1007, 1047, 1049], "ζ = 1": [37, 68, 72, 72, 84, 98, 106, 121, 133, 140, 148, 148, 156, 156, 156, 163, 163, 172, 196, 197, 206, 206, 217, 219, 230, 249, 274, 297, 298, 327, 347, 353, 367, 379, 390, 405, 413, 418, 423, 424, 434, 446, 477, 479, 483, 495, 509, 532, 753, 783, 785, 793, 809, 864, 912, 919, 970, 1015, 1048, 1053]}, "(0, ζ, 0)": {"ζ = 0": [0, 0, 0, 68, 78, 84, 89, 109, 120, 125, 128, 140, 147, 168, 169, 176, 180, 186, 187, 199, 202, 211, 213, 227, 233, 234, 276, 280, 287, 309, 330, 360, 373, 392, 399, 409, 412, 423, 424, 435, 443, 459, 467, 473, 474, 493, 524, 542, 751, 761, 783, 787, 796, 816, 874, 985, 990, 994, 1048, 1048], "ζ = 1/2*": [27, 53, 60, 74, 82, 96, 102, 104, 119, 127, 134, 136, 143, 163, 167, 175, 176, 188, 194, 201, 205, 209, 212, 218, 236, 240, 271, 278, 298, 321, 335, 359, 385, 390, 394, 398, 402, 420, 425, 430, 440, 453, 467, 476, 483, 498, 520, 531, 754, 773, 783, 787, 796, 851, 872, 960, 981, 1007, 1048, 1052], "ζ = 1": [37, 68, 72, 72, 84, 98, 106, 121, 133, 140, 148, 148, 156, 156, 156, 163, 163, 172, 196, 197, 206, 206, 217, 219, 230, 249, 274, 297, 298, 327, 347, 353, 367, 379, 390, 405, 413, 418, 423, 424, 434, 446, 477, 479, 483, 495, 509, 532, 753, 783, 785, 793, 809, 864, 912, 919, 970, 1015, 1048, 1053]}, "(0, 0, ζ)": {"ζ = 0": [0, 0, 0, 68, 78, 84, 89, 109, 120, 122, 125, 140, 147, 164, 168, 169, 180, 187, 192, 194, 202, 211, 225, 227, 233, 234, 276, 283, 283, 309, 330, 348, 392, 394, 399, 405, 417, 423, 424, 441, 447, 448, 459, 472, 473, 493, 523, 542, 756, 761, 787, 793, 796, 874, 908, 936, 991, 994, 1046, 1048], "ζ = 1/4*": [30, 38, 65, 80, 85, 94, 103, 106, 118, 125, 134, 137, 146, 150, 164, 169, 174, 176, 198, 203, 209, 212, 218, 220, 241, 250, 268, 280, 280, 312, 322, 350, 384, 392, 392, 401, 410, 423, 425, 428, 449, 456, 467, 472, 484, 487, 520, 538, 754, 764, 788, 790, 820, 872, 900, 919, 1000, 1009, 1041, 1043], "ζ = 1/2": [57, 57, 69, 69, 91, 91, 99, 99, 133, 133, 140, 140, 151, 151, 167, 167, 182, 182, 194, 194, 205, 205, 220, 220, 255, 255, 273, 273, 292, 292, 330, 330, 387, 387, 393, 393, 408, 408, 428, 428, 460, 460, 469, 469, 484, 484, 527, 527, 760, 760, 788, 788, 859, 859, 897, 897, 1023, 1023, 1028, 1028]}}, "density_of_states": {"bin_width_cm-1": 100, "percent_of_modes": [9, 24, 15, 11, 18, 3, 0, 7, 5, 3, 6]}, "mean_frequency_cm-1": 393, "mean_frequency_by_element_cm-1": {"Y": 170, "W": 201, "N": 531}, "debye_temperature_of_the_mean_frequency_K": 753, "widest_gap_cm-1": 209, "branch_groups": [{"branches": 32, "range_cm-1": [0, 361], "kinetic_energy_percent": {"Y": 37, "W": 32, "N": 31}}, {"branches": 14, "range_cm-1": [367, 498], "kinetic_energy_percent": {"N": 93}}, {"branches": 2, "range_cm-1": [509, 542], "kinetic_energy_percent": {"N": 90}}, {"branches": 12, "range_cm-1": [751, 1053], "kinetic_energy_percent": {"N": 94}}], "zero_point_energy_meV_per_atom": 73.0, "vibrational_free_energy_meV_per_atom": {"50 K": 73, "100 K": 71, "200 K": 61, "298 K": 43, "600 K": -45, "1000 K": -216}, "vibrational_entropy_J_per_K_mol_atoms": {"50 K": 1.7, "100 K": 5.7, "200 K": 13.7, "298 K": 20.3, "600 K": 34.8, "1000 K": 46.7}, "isochoric_heat_capacity_J_per_K_mol_atoms": {"50 K": 3.5, "100 K": 8.4, "200 K": 14.8, "298 K": 18.3, "600 K": 22.6, "1000 K": 24.0}, "isochoric_specific_heat_at_298_K_J_per_g_K": 0.291, "mean_on_site_force_constant_N_per_m": {"Y": 181, "W": 814, "N": 293}, "rms_displacement_along_one_axis_at_298_K_Å": {"Y": 0.077, "W": 0.065, "N": 0.089}, "rms_displacement_along_one_axis_at_0_K_Å": {"Y": 0.037, "W": 0.027, "N": 0.057}, "rms_displacement_by_axis_at_298_K_Å": {"Y": {"a": 0.085, "b": 0.075, "c": 0.075}, "W": {"a": 0.062, "b": 0.071, "c": 0.063}, "N": {"a": 0.088, "b": 0.094, "c": 0.087}}}, "structure": {"cell": {"a": 10.997, "b": 9.484, "c": 6.237, "beta": 111.24}, "sites": [["Y", "4e", 0, 0.0893, 0.25], ["Y", "4e", 0, 0.7059, 0.25], ["W", "8f", 0.2091, 0.4093, 0.2321], ["N", "8f", 0.1112, 0.1097, 0.6535], ["N", "8f", 0.133, 0.2417, 0.154], ["N", "8f", 0.143, 0.5011, 0.4436]], "relaxed_in": "r²SCAN", "starting_structure": "a calculated one from the Materials Project"}, "ground_state": {"method": "r²SCAN", "program": "dft", "energy_above_hull_meV_per_atom": 14, "magnetic_order": "none"}, "notes_on_the_results": {"notes": ["The optical frequencies at Γ are without the shift of the longitudinal modes, which takes none above the highest.", "The zone's boundary is listed only where a wave doubles the cell. The softest mode there has 53% of its kinetic energy on W, 26% on Y and 21% on N. N moves furthest.", "The remaining notes are on the crystal's structure and ground state.", "The crystal lies 14 meV per atom above another structure of this formula, one from our own calculations in space group Pnma."]}, "run_times": {"this_property": ["r²SCAN single point, 139 runs: from 11 s (20 atoms, 64 k-points) to 45 s (40 atoms, 32 k-points) on 16 vCPUs (AMD EPYC), summing to 52 min.", "r²SCAN DFPT permittivity and Born charges with their ground state (20 atoms, 48 k-points, further k-points of its own for the field's response): 53 s on 4 vCPUs (Intel Xeon 6975P-C).", "phonopy, phonon spectrum and thermal properties from given force constants (20 atoms): 8 s on 4 vCPUs (AMD EPYC).", "phonopy, phonon density of states from given force constants (20 atoms): 5 s on 4 vCPUs (AMD EPYC).", "phonopy, phonon dispersion from given force constants (20 atoms): 3 s on 4 vCPUs (AMD EPYC).", "Together these used 14 vCPU-hours."]}}